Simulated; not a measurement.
{"formula": "LiAlSi2O6", "space_group": "C2/c", "property": "point defect", "of": {"defect": "Ni on Li's site"}, "method": {"name": "HSE06 supercell at one k-point, with the atoms held where r²SCAN left them after a search in PBEsol, and corrected for its size", "program": "VASP 6.6.1, with our DFT code for the band gap and the permittivities, and pydefect 0.10.1 for the correction", "known_error": "Twelve levels of V to Ni in five semiconductors, none an oxide or halide, lay 0.2 eV too near the valence band on average and up to 0.75."}, "notes": ["Charges from +3 to −3 were calculated, in a supercell of 80 atoms whose images lie 9.5 Å apart. There, at one mean-value k-point, away from Γ, VASP relaxed 36 defect structures with PBEsol, and then, with r²SCAN, the best at each charge that the defect held. A relaxation stops, often at its first step in the second functional, once it is predicted to gain under 4 meV more in the first or 8 meV in the second, and that gain is counted. One that runs out of steps may have up to 50 meV left. The size correction (after Kumagai and Oba) uses a static permittivity of 7.0 to 13.4 by axis.", "Where Ni has a partly filled d or f shell, its levels are less sure, since its structures and spins come from semilocal functionals, and a hybrid too can misplace such a shell.", "Only the nearest neighbours are listed, so longer bonds may be left out.", "The remaining notes are on the crystal's structure and ground state.", "The gap in r²SCAN is typically 20 to 30% too narrow, by our tests."], "caution": "Some of these results are doubtful; see the notes after them.", "values": {"host_band_gap_eV": 7.54, "stable_charges": null, "transition_levels": [{"charges": "+1/0", "above_valence_band_eV": 4.45, "below_conduction_band_eV": 3.09}, {"charges": "0/-2", "above_valence_band_eV": null, "below_conduction_band_eV": null}, {"charges": "-2/-3", "above_valence_band_eV": 6.79, "below_conduction_band_eV": 0.75}]}, "structure": {"cell": {"a": 9.495, "b": 8.388, "c": 5.221, "beta": 110.42}, "sites": [["Li", "4e", 0, 0.2284, 0.25], ["Al", "4e", 0, 0.5929, 0.25], ["Si", "8f", 0.2061, 0.0937, 0.7416], ["O", "8f", 0.1095, 0.4171, 0.1416], ["O", "8f", 0.1348, 0.2673, 0.6997], ["O", "8f", 0.1441, 0.0158, 0.4367]], "relaxed_in": "r²SCAN", "starting_structure": "a measured one from the Crystallography Open Database"}, "ground_state": {"method": "r²SCAN", "program": "our DFT code", "energy_above_hull_meV_per_atom": 7, "magnetic_order": "none"}, "notes_on_the_results": {"notes": ["VASP then ran HSE06 on seven of the defect's structures and on the perfect cell, with the atoms held. Those are the states that were stable in r²SCAN or might become so, with any other spin that lay lowest in PBEsol but that neither of the two could hold, and the hybrid hasn't tested any other charge. The valence-band top is the perfect cell's highest level, moved by r²SCAN's step from its k-point to the true top, and the gap of 7.5 eV is HSE06's by our DFT code.", "At a charge of −1 it was run only without spin, between two states that have spin. So a lower state there may have been missed, and the level that skips it isn't settled.", "As the Fermi level rises through the gap, the defect's charge seems to go from +1 to 0, then −2, then −3. (+1/0) lies 4.45 eV above the valence-band top and 3.09 eV below the conduction-band bottom. (0/−2) isn't settled, and came out 6.41 eV above the valence-band top and 1.13 eV below the conduction-band bottom. It takes more than one electron at once (negative U), and there the charge −1 lies 0.21 eV higher. (−2/−3) lies 6.79 eV above the valence-band top and 0.75 eV below the conduction-band bottom.", "Counting from the valence-band top, the study from r²SCAN's energies, in the same gap, has (+2/+1) at 0.30 eV; (+1/0) at 4.56 eV; (0/−1) at 6.13 eV; (−1/−3) at 6.43 eV.", "At a charge of +1, with two unpaired electrons and 89% of the atoms' spin on one Ni, it has 6 O at 2.02 to 2.30 Å, where Li had 6 O at 2.08 to 2.27 Å. At a charge of 0, with one unpaired electron and 95% of the atoms' spin on one Ni, it has 6 O at 2.07 to 2.47 Å, where Li had 6 O at 2.08 to 2.27 Å. At a charge of −2, with one unpaired electron and 94% of the atoms' spin on one Ni, it has 4 O at 2.12 to 2.57 Å and 1 Si at 2.19 Å, where Li had 6 O at 2.08 to 2.27 Å (of which 2 O are now 2.63 to 2.89 Å away), and lies 0.5 Å off the site, and one O atom has moved 0.9 Å away from the defect's site. At a charge of −3, it has 2 O at 1.96 to 2.23 Å and 2 Si at 2.17 to 2.23 Å, where Li had 6 O at 2.08 to 2.27 Å (of which 4 O are now 2.63 to 3.10 Å away), and lies 0.9 Å off the site, and one O atom has moved 1.0 Å away from the defect's site.", "In HSE06 some of the charge is in a band at a charge of +3, so that state is left out.", "In r²SCAN another spin lay about as low at a charge of +2. The hybrid may not have been run with that spin, so such a charge may be more stable than it seems here.", "HSE06 often makes so wide a gap too narrow, by a few tenths of an eV or, in the widest, by over 2 eV, so levels may lie further from one edge or both than is given, and one just inside the true gap may be missed."]}, "run_times": {"this_property": ["Our DFT code, r²SCAN single point (20 atoms, 48 k-points): 7 s on 4 vCPUs (AMD EPYC).", "Our DFT code, HSE06 single point with band energies (20 atoms, 30 k-points, bands at 1 k-point): 32 s on 16 vCPUs (AMD EPYC).", "Our DFT code, r²SCAN single point with band energies (20 atoms, 96 k-points, bands at 4 k-points): 13 s on 4 vCPUs (AMD EPYC).", "Our DFT code, r²SCAN DFPT Γ-point phonons, permittivity and Born charges with their ground state (20 atoms, 48 k-points, further k-points of its own for the field's response): 26 s on 16 vCPUs (AMD EPYC).", "pydefect, finite-size charge corrections, 46 runs: 2 to 3 s each on 4 vCPUs, summing to 98 s.", "Its runs, timed or not, include those on the perfect crystal, and the semilocal search for the defect's structures."]}}